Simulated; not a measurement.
{"formula": "C12H12F4O8Zn", "space_group": "P-1", "property": "spin–orbit splittings at the band edges", "method": {"name": "r²SCAN with spin–orbit coupling", "program": "dft", "known_error": "In our tests on 11 semiconductors with no atom heavier than tellurium, r²SCAN's split-off energies were typically 5% under the measured ones (in Carrier and Wei, arXiv:cond-mat/0403409), while its gaps are usually too narrow, and its spin splittings have had only one test against measurement (Sakano et al., arXiv:1205.3005)."}, "notes": ["The bands, and so the gap, were made self-consistent with spin–orbit coupling, with no atom moved.", "The crystal has an inversion, which with time reversal keeps every level twofold, so no band's spins are split.", "Coordinates of k are in the reciprocal axes of the conventional cell.", "The remaining notes are on the crystal's structure and ground state.", "The gap in r²SCAN+rVV10 is typically 20 to 30% too narrow, by our tests."], "structure": {"cell": {"a": 4.99, "b": 8.788, "c": 9.176, "alpha": 116.73, "beta": 97.67, "gamma": 93.47}, "sites": [["Zn", "1a", 0, 0, 0], ["H", "2i", 0.0239, 0.2919, 0.7872], ["H", "2i", 0.1002, 0.0764, 0.6997], ["H", "2i", 0.0939, 0.2974, 0.043], ["H", "2i", 0.3904, 0.7977, 0.1329], ["H", "2i", 0.3979, 0.9267, 0.3489], ["H", "2i", 0.4829, 0.0779, 0.1873], ["C", "2i", 0.0056, 0.1718, 0.7955], ["C", "2i", 0.1961, 0.6723, 0.7674], ["C", "2i", 0.2906, 0.8941, 0.2245], ["C", "2i", 0.3505, 0.583, 0.6289], ["C", "2i", 0.3704, 0.6362, 0.5087], ["C", "2i", 0.4835, 0.4443, 0.6169], ["O", "2i", 0.0459, 0.5819, 0.8042], ["O", "2i", 0.1554, 0.197, 0.9521], ["O", "2i", 0.2333, 0.8362, 0.8364], ["O", "2i", 0.2976, 0.0452, 0.2013], ["F", "2i", 0.2401, 0.7651, 0.5091], ["F", "2i", 0.4839, 0.3909, 0.7318]], "relaxed_in": "r²SCAN+rVV10", "starting_structure": "a measured one from the Crystallography Open Database"}, "values": {"r²SCAN_gap_without_the_coupling_eV": 3.43, "r²SCAN_gap_with_the_coupling_eV": 3.43, "valence_top_at": "near k = (0.5, 0.17, −0.33)", "conduction_bottom_at": "zone-boundary point k = (0.5, −0.5, 0)", "valence_spin_splitting_meV": 0, "valence_spin_splitting_coefficient_α_eV_Å": 0, "conduction_spin_splitting_meV": 0, "conduction_spin_splitting_coefficient_α_eV_Å": 0}, "ground_state": {"method": "r²SCAN+rVV10", "program": "dft", "energy_above_hull_meV_per_atom": 269, "magnetic_order": "none"}, "notes_on_the_results": {"notes": ["Without the coupling, neither edge is a threefold level that lies clear of the other bands, so no split-off energy is given.", "The remaining notes are on the crystal's structure and ground state.", "Its volume ends 6% smaller than in the measured structure from which it began. The calculation leaves out thermal and zero-point expansion."]}, "run_times": {"this_property": ["r²SCAN single point, 2 runs (37 atoms): 7 s (36 k-points) and 16 s (112 k-points) on 16 vCPUs (AMD EPYC).", "r²SCAN single point with band energies, 2 runs (37 atoms, 36 k-points): 9 s (bands at 46 k-points) and 20 s (bands at 148 k-points) on 16 vCPUs (AMD EPYC).", "r²SCAN+SOC single point with band energies (37 atoms, 36 k-points, with a search for the band edges over many further k-points): 27 s on 16 vCPUs (AMD EPYC).", "Together these used 21 vCPU-minutes."]}}